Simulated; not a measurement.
{"formula": "GaTeCl", "space_group": "Pnnm", "property": "point defect", "of": {"defect": "F on Te's site"}, "method": {"name": "HSE06 supercell at one k-point, with the atoms held where r²SCAN+rVV10 left them after a search in PBEsol, and corrected for its size", "program": "VASP 6.6.1, with our DFT code for the band gap and the permittivities, and pydefect 0.10.1 for the correction"}, "notes": ["Charges from +1 to −1 were calculated, in a supercell of 48 atoms whose images lie 10.0 Å apart. There, at one mean-value k-point, away from Γ, VASP relaxed twelve defect structures with PBEsol, and then, with r²SCAN+rVV10, the best at each charge that the defect held. A relaxation stops, often at its first step in the second functional, once it is predicted to gain under 4 meV more in the first or 8 meV in the second, and that gain is counted. One that runs out of steps may have up to 50 meV left. The size correction (after Kumagai and Oba) uses a static permittivity of 5.5 to 11.6 by axis.", "Only the nearest neighbours are listed, so longer bonds may be left out.", "The remaining notes are on the crystal's structure and ground state.", "The gap in r²SCAN+rVV10 is typically 20 to 30% too narrow, by our tests.", "With spin–orbit coupling a gap in r²SCAN+rVV10 is usually too narrow, so it needn't be nearer the real one than the gap without."], "caution": "Some of these results are doubtful; see the notes after them.", "structure": {"cell": {"a": 5.847, "b": 14.401, "c": 4.086}, "sites": [["Ga", "4g", 0.0168, 0.1875, 0], ["Te", "4g", 0.2417, 0.3455, 0], ["Cl", "4g", 0.2622, 0.0727, 0]], "relaxed_in": "r²SCAN+rVV10", "starting_structure": "a measured one from the Crystallography Open Database"}, "values": {"host_band_gap_eV": 3.03, "stable_charges": [1, -1], "transition_levels": [{"charges": "+1/-1", "above_valence_band_eV": 1.47, "below_conduction_band_eV": 1.56}]}, "ground_state": {"method": "r²SCAN+rVV10", "program": "our DFT code", "energy_above_hull_meV_per_atom": 0, "magnetic_order": "none"}, "notes_on_the_results": {"notes": ["VASP then ran HSE06 on three of the defect's structures and on the perfect cell, with the atoms held. Those are the states that were stable in r²SCAN or might become so, and the hybrid hasn't tested any other charge. The valence-band top is the perfect cell's highest level, moved by r²SCAN's step from its k-point to the true top, and the gap of 3.0 eV is HSE06's by our DFT code. These values leave out spin–orbit coupling, which narrows the ground state's gap by 0.16 eV.", "As the Fermi level rises through the gap, the defect's charge goes from +1 to −1. (+1/−1) lies 1.47 eV above the valence-band top and 1.56 eV below the conduction-band bottom. It takes more than one electron at once (negative U), and there the charge 0 lies 0.14 eV higher.", "Counting from the valence-band top, the study from r²SCAN+rVV10's energies, in the same gap, has (+1/−1) at 1.30 eV.", "At a charge of +1, it has 2 Ga at 1.98 Å, where Te had 3 Ga at 2.64 Å (of which 1 Ga is now 3.76 Å away), and lies 1.2 Å off the site, and one Cl atom has moved 0.8 Å towards the defect's site. At a charge of −1, it has 2 Ga at 1.87 to 2.20 Å, where Te had 3 Ga at 2.64 Å (of which 1 Ga is now 2.91 Å away), and lies 1.1 Å off the site, and one Cl atom has moved 0.9 Å towards the defect's site.", "HSE06 often makes so wide a gap too narrow, by a few tenths of an eV or, in the widest, by over 2 eV, so levels may lie further from one edge or both than is given, and one just inside the true gap may be missed.", "The remaining notes are on the crystal's structure and ground state.", "Learned potentials relaxed some other structures of this formula and put them higher, and DFT didn't calculate them, so one may still be lower."], "on_the_method": {"known_error": "Twenty donors' levels were 0.13 eV from measured ones on average, but the eight deeper than 0.1 eV were 0.3 off and the worst 1.2."}}, "run_times": {"this_property": ["Our DFT code, r²SCAN single point, 2 runs (12 atoms): 10 s (24 k-points) and 18 s (112 k-points) on 4 vCPUs (AMD EPYC).", "Our DFT code, r²SCAN single point with band energies (12 atoms, 24 k-points, bands at 58 k-points): 9 s on 16 vCPUs (AMD EPYC).", "Our DFT code, r²SCAN single point with band energies, 2 runs (12 atoms, 24 k-points): 8 s (bands at 7 k-points) and 17 s (bands at 27 k-points) on 4 vCPUs (AMD EPYC).", "Our DFT code, HSE06 single point with band energies (12 atoms, 24 k-points, bands at 2 k-points): 72 s on 16 vCPUs (AMD EPYC).", "Our DFT code, r²SCAN single point with band energies (12 atoms, 64 k-points, bands at 4 k-points): 17 s on 4 vCPUs (Intel Xeon).", "Our DFT code, r²SCAN DFPT Γ-point phonons, permittivity and Born charges with their ground state (12 atoms, 48 k-points, 210-point k-mesh for the density and further k-points of its own for the field's response): 1.7 min on 16 vCPUs (AMD EPYC).", "pydefect, finite-size charge corrections, 12 runs: 2 to 3 s each on 4 vCPUs (AMD EPYC), summing to 30 s.", "Its runs, timed or not, include those on the perfect crystal, and the semilocal search for the defect's structures."]}}